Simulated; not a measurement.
{"formula": "BaSr2CaTe4", "space_group": "P2/m", "property": "dielectric response", "method": {"name": "r²SCAN perturbation theory for the field, and r²SCAN+rVV10 finite displacements for the vibrations, at 0 K", "program": "dft", "known_error": "In our tests against measurements, in r²SCAN, electronic permittivities of main-group and closed-shell compounds were typically 4% too high (65 crystals), and static ones under 20 were 4% off (85, mostly measured at room temperature)."}, "notes": ["The indices and the reflectance, at normal incidence, hold well below the gap and above the vibrations, and the polarisability is by Clausius and Mossotti's relation. A single permittivity is a mean over directions, and the single index and the reflectance follow from the mean electronic permittivity. The principal indices are listed lowest first, and the birefringence is their spread.", "Tensors have x along a and y in the plane of a and b, and a Born tensor is that of the atom at its site's listed position, with a row for each direction of the field. An element's sites are numbered in the structure's order.", "The listed frequencies are harmonic, at Γ and transverse, with each degenerate set given once. Stability away from Γ wasn't calculated.", "The values leave out spin–orbit coupling.", "The remaining notes are on the crystal's structure and ground state.", "The gap in r²SCAN+rVV10 is typically 20 to 30% too narrow, by our tests.", "With spin–orbit coupling a gap in r²SCAN+rVV10 is usually too narrow, so it needn't be nearer the real one than the gap without."], "values": {"static_permittivity": 11.4, "electronic_permittivity": 5.54, "ionic_permittivity": 5.9, "refractive_index": 2.35, "principal_refractive_indices": [2.351, 2.352, 2.357], "birefringence": 0.006, "reflectance_below_the_gap": 0.163, "electronic_polarisability_Å3_per_formula_unit": 43.0, "static_permittivity_tensor": [[11.5, 0, -0.1], [0, 11.4, 0], [-0.1, 0, 11.5]], "electronic_permittivity_tensor": [[5.53, 0, 0], [0, 5.53, 0], [0, 0, 5.56]], "born_charges_e": [{"site": "Ba", "mean": 2.5, "tensor": [[2.41, 0, -0.01], [0, 2.48, 0], [-0.01, 0, 2.62]]}, {"site": "Sr1", "mean": 2.43, "tensor": [[2.42, 0, 0.01], [0, 2.36, 0], [0.01, 0, 2.51]]}, {"site": "Sr2", "mean": 2.32, "tensor": [[2.39, 0, 0.03], [0, 2.35, 0], [0.02, 0, 2.22]]}, {"site": "Ca", "mean": 2.41, "tensor": [[2.43, 0, -0.03], [0, 2.47, 0], [-0.02, 0, 2.33]]}, {"site": "Te1", "mean": -2.42, "tensor": [[-2.39, 0, -0.04], [0, -2.45, 0], [-0.04, 0, -2.42]]}, {"site": "Te2", "mean": -2.42, "tensor": [[-2.44, 0, 0.04], [0, -2.38, 0], [0.04, 0, -2.42]]}], "infrared_active_frequencies_cm-1": [48, 48, 72, 92, 93, 94, 96, 113, 117, 124, 130, 132, 136, 159, 170], "permittivity_that_each_adds": [0.07, 0.07, 0.17, 0.32, 0.29, 0.06, 0.16, 1.28, 0.82, 1.01, 0.58, 0.5, 0.36, 0.1, 0.12], "other_optical_frequencies_cm-1": [70, 73, 98, 100, 100, 116], "highest_polar_longitudinal_frequency_cm-1": 185}, "structure": {"cell": {"a": 8.187, "b": 4.727, "c": 8.194, "beta": 109.44}, "sites": [["Ba", "1a", 0, 0, 0], ["Sr", "1e", 0.5, 0.5, 0], ["Sr", "1g", 0.5, 0, 0.5], ["Ca", "1f", 0, 0.5, 0.5], ["Te", "2m", 0.2461, 0, 0.7374], ["Te", "2n", 0.2547, 0.5, 0.2632]], "relaxed_in": "r²SCAN+rVV10", "starting_structure": "a calculated one from the Alexandria database"}, "ground_state": {"method": "r²SCAN+rVV10", "program": "dft", "energy_above_hull_meV_per_atom": 29, "magnetic_order": "none"}, "notes_on_the_results": {"notes": ["Of the 5.90 that the ions add to the mean permittivity, 1.28 comes from the vibration at 113 cm⁻¹ (kinetic energy 42% Sr, 25% Te, 18% Ca and 15% Ba), 1.01 from that at 124 cm⁻¹ (81% Ca and 16% Te) and 0.82 from that at 117 cm⁻¹ (29% Sr, 27% Ca, 22% Ba and 22% Te). The lowest vibration that adds 0.1 or more is at 72 cm⁻¹ (62% Te, 23% Ba and 13% Sr), and adds 0.17. The polar vibrations' mean frequency, weighted by what each adds and taken over inverse squares, is 111 cm⁻¹. That leaves out those under 48 cm⁻¹, which together add only 0.07.", "The lowest optical vibration's kinetic energy is 62% Te, 18% Sr and 16% Ba, and the highest one's 69% Ca and 25% Sr.", "The structure's symmetry forbids piezoelectricity."]}, "run_times": {"this_property": ["r²SCAN+rVV10 finite-difference Γ-point phonons with their ground state (8 atoms, 54 k-points): 53 s on 16 vCPUs (Intel Xeon).", "r²SCAN DFPT permittivity and Born charges with their ground state (8 atoms, 54 k-points, further k-points of its own for the field's response): 51 s on 16 vCPUs (AMD EPYC).", "Together these used 28 vCPU-minutes."]}}